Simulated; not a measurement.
{"formula": "CeRhGe", "space_group": "Pnma", "property": "orbital make-up of the electronic states", "method": {"name": "r²SCAN, with Löwdin's projections of the states", "program": "our DFT code", "known_error": "In our tests on 61 crystals, our DFT code and VASP agreed within 0.05 eV on a centre and 1 point on a share nine times in ten, but another choice of orbitals often changes a share by 10 to 60% of itself, and typically moves a centre by 0.1 eV, or by 0.3 for an early metal's d and 0.7 for a metal's p."}, "notes": ["Our DFT code projects the states on free atoms' orbitals, made orthogonal by Löwdin's method, and our own script averages over energy, so counts and shares are approximate.", "A shell's centre is the mean energy of the middle 80% of its filled states, over all its element's atoms, and its marks are the means around their 10% and 90% points. Its count includes its share of the bonds, so a formally empty shell has one too.", "Energies are from the Fermi level, and states are counted down to −12 eV, or −17 for Ce 5d, Ge 4s and Ge 4p. A shell may have gaps between its marks, so its centre is a mean and needn't be a level. Weight in a distant band can pull a mark far out, and the centre too.", "Densities of states are of both spins, and are converged to about 5%, except beside narrow peaks and in dips. Those at the Fermi level are averaged over about 0.1 eV, so beside a steep edge they take in its tail.", "The rest of the states lies in shells that aren't named, such as most elements' outer s, or in no orbital, as between the atoms. Most metals' empty p shells aren't projected on, so their neighbours' counts and shares take in part of that weight.", "The d shell of Ce is wide enough to take in part of the neighbours' states, so its weight in the filled states and at the Fermi level can be too high.", "These states are calculated without spin–orbit coupling, which would split Ce 4f.", "The remaining notes are on the crystal's structure and ground state.", "A real form can lie above another if it is made at high pressure or temperature. DFT can also misrank two forms, as r²SCAN puts rutile above anatase, and hcp Co above bcc.", "r²SCAN leaves the 4f electron of trivalent Ce at the Fermi level, which can make an insulator a metal. A partly filled 4f shell has several states in r²SCAN, and a calculation can end in one that is up to 0.1 eV per atom above the lowest.", "r²SCAN can give a metal moments that are too large, or that the real one lacks, and can choose the wrong order."], "caution": "The crystal's structure or ground state is in some doubt; see the notes after the results.", "structure": {"cell": {"a": 7.481, "b": 4.453, "c": 7.023}, "sites": [["Ce", "4c", 0.0147, 0.25, 0.1724], ["Rh", "4c", 0.3657, 0.25, 0.9318], ["Ge", "4c", 0.1982, 0.25, 0.6122]], "relaxed_in": "r²SCAN", "starting_structure": "a measured one from the Crystallography Open Database"}, "values": {"filled_shells": {"Ce 5d": {"electrons_per_atom": 2.3, "centre_eV": -2.55, "lower_mark_eV": -7.0, "upper_mark_eV": -0.5}, "Ce 4f": {"electrons_per_atom": 1.1, "centre_eV": -0.51, "lower_mark_eV": -2.4, "upper_mark_eV": -0.1}, "Rh 4d": {"electrons_per_atom": 8.3, "centre_eV": -2.87, "lower_mark_eV": -4.4, "upper_mark_eV": -1.4}, "Ge 4s": {"electrons_per_atom": 1.3, "centre_eV": -9.11, "lower_mark_eV": -9.5, "upper_mark_eV": -5.6}, "Ge 4p": {"electrons_per_atom": 2.7, "centre_eV": -3.12, "lower_mark_eV": -4.7, "upper_mark_eV": -0.8}}, "states_at_the_fermi_level_per_eV_per_atom": 0.45, "mean_states_per_eV_per_atom_in_ranges_from_the_fermi_level": {"−1.5 to 0 eV": 0.78, "−0.3 to 0 eV": 1.03, "0 to 0.3 eV": 0.63, "0 to 1.5 eV": 2.41}, "shares_at_the_fermi_level_percent": {"Ce 4f": 52, "Ce 5d": 17, "Rh 4d": 16, "Ge 4p": 12, "Ge 4s": 1, "the rest": 3}, "states_at_the_fermi_level_per_eV_per_atom_of_its_element": {"Ce 5d": 0.23, "Ce 4f": 0.7, "Rh 4d": 0.22, "Ge 4s": 0.007, "Ge 4p": 0.16}}, "ground_state": {"method": "r²SCAN", "program": "our DFT code", "energy_above_hull_meV_per_atom": 25, "magnetic_order": "antiferromagnetic", "kind_of_order_is_decided_in_this_method": false}, "notes_on_the_results": {"notes": ["Within 1.5 eV of the Fermi level the density of states, per eV and atom and averaged over about 0.1 eV, is highest (4.87) at +1.40 eV. Within 1.5 eV of the Fermi level it is lowest (0.45) at the Fermi level.", "The remaining notes are on the crystal's structure and ground state.", "Started from a learned potential's guess instead, DFT relaxes the crystal into another form, with space group Pnma and 19.77 Å³ per atom, which is 3 meV per atom lower.", "The crystal lies 25 meV per atom above another structure of this formula, one from Alexandria in space group Pmmn."]}, "run_times": {"this_property": ["Our DFT code, r²SCAN single point with density of states (12 atoms, 200 k-points, 1,350-point k-mesh for the density of states, spin-polarised): 5.2 min on 16 vCPUs (AMD EPYC)."]}}